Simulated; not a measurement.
{"formula": "RbPO2F2", "space_group": "Pnma", "property": "effective masses", "method": {"name": "r²SCAN without spin–orbit coupling or phonons, as the bare bands' conductivity masses, averaged over each edge's carriers at 300 K", "program": "The DFT code and BoltzTraP2 26.3.1", "known_error": "We have no test on bands as narrow as its holes', whose masses depend strongly on the functional, and whose real carriers often hop as small polarons, while in our tests the electrons' masses of 12 semiconductors were 8% off HSE06's."}, "notes": ["A carrier's mass is the harmonic mean over directions.", "The distance to the next band is the least at one k-point, among the states within 0.1 eV of the edge.", "Values are capped at 50 mₑ. A heavier mass is only rough, and the interpolation's noise can make it far too light.", "Coordinates of k are in the reciprocal axes of the conventional cell.", "The remaining notes are on the crystal's structure and ground state.", "The gap in r²SCAN is typically 20 to 30% too narrow, by our tests."], "values": {"electron_mass_mₑ": 0.55, "electron_masses_by_direction_mₑ": {"along a": 0.52, "along c": 0.55, "along b": 0.58}, "electron_density_of_states_mass_mₑ": 0.54, "effective_density_of_conduction_states_at_300_K_per_cm3": 1e+19, "conduction_bottom_at": "Γ", "distance_to_the_next_conduction_band_eV": 1.8, "hole_mass_mₑ": 14, "hole_masses_by_direction_mₑ": {"along b": 7.9, "along c": 15, "along a": "over 50"}, "hole_density_of_states_mass_mₑ": 16, "effective_density_of_valence_states_at_300_K_per_cm3": 1.7e+21, "valence_top_at": "zone-boundary point k = (0.5, 0, 0.5)", "distance_to_the_next_valence_band_eV": 0.0}, "structure": {"cell": {"a": 7.932, "b": 6.562, "c": 7.727}, "sites": [["Rb", "4c", 0.1347, 0.25, 0.1415], ["P", "4c", 0.117, 0.25, 0.6836], ["O", "8d", 0.1165, 0.0529, 0.7757], ["F", "4c", 0.2677, 0.25, 0.5506], ["F", "4c", 0.4712, 0.25, 0.955]], "relaxed_in": "r²SCAN", "starting_structure": "a measured one from the Crystallography Open Database"}, "ground_state": {"method": "r²SCAN", "program": "dft", "energy_above_hull_meV_per_atom": 0, "magnetic_order": "none"}, "notes_on_the_results": {"notes": ["Holes, whose edge lies at the zone-boundary point k = (0.5, 0, 0.5): 7.90 mₑ along b, 15.0 along c and 70 along a, with a harmonic mean of 14.5. Their density-of-states mass, with all bands and valleys, is 16.4 mₑ. Two bands meet at the edge."]}, "run_times": {"this_property": ["r²SCAN single point with band energies, 5 runs (24 atoms, 24 k-points): from 10 s (bands at 35 k-points) to 24 s (bands at 320 k-points) on 16 vCPUs (AMD EPYC), summing to 78 s.", "BoltzTraP2, band interpolation and Boltzmann transport (24 atoms, 9 bands, 240 irreducible k-points): 4 s on 4 vCPUs (AMD EPYC).", "Together these used 21 vCPU-minutes."]}}